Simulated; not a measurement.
{"formula": "K2Hg(CN)4", "space_group": "Fd-3m", "property": "the elastic constants, and the bulk, shear and Young's moduli", "method": {"name": "small strains, starting from the crystal as relaxed in LAK", "program": "VASP 6.6.1", "run_in": "LAK", "as_run": ["VASP strained the relaxed crystal, in LAK."], "in_general": "The cell is strained slightly along each independent direction, its atoms are relaxed, and the elastic constants are read from the stresses, in the ground state's own method and magnetic order. The moduli are Hill's means for a dense polycrystal at 0 K. They say how a perfect crystal gives at first, and nothing of when it yields or breaks. Our DFT code, VASP or ABINIT gives the forces and stresses, and our own scripts fit the constants to them. Outside our DFT code they also relax the atoms, and they correct VASP's stress for its cutoff."}, "notes": ["VASP strained the relaxed crystal, in LAK."], "structure": {"origin_choice": 2, "cell": {"a": 12.749}, "sites": [["K", "16c", 0, 0, 0], ["Hg", "8b", 0.375, 0.375, 0.375], ["C", "32e", 0.2744, 0.2744, 0.2744], ["N", "32e", 0.2216, 0.2216, 0.2216]], "relaxed_in": "LAK", "starting_structure": "a calculated one from the Materials Project"}, "values": {"bulk_modulus_in_GPa": 22, "shear_modulus_in_GPa": 2, "Young's_modulus_in_GPa": 7}, "notes_on_the_results": {"notes": ["Elastic constants in GPa (atoms relaxed under strains of about 1%): C₁₁ = 26.0, C₁₂ = 20.2, C₄₄ = 2.0.", "A polycrystal, by Hill's mean: bulk modulus 22.2 GPa, shear modulus 2.3 GPa, Young's modulus 6.8 GPa, Poisson's ratio 0.45."]}, "run_times": {"this_calculation": ["The learned potential PET-OMat, finite-difference Hessian to precondition DFT's relaxation, 3 runs (22 atoms): 10 to 14 s each on 4 vCPUs, summing to 37 s.", "VASP, LAK relaxation in a fixed cell for the elastic constants, 3 runs (22 atoms, 4×4×4 k-mesh): from 7.8 min (3 steps) to 38 min (11 steps) on 16 vCPUs (AMD EPYC), summing to 78 min.", "Together these used 21 vCPU-hours."]}}